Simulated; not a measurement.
{"formula": "Li2EuScF8", "space_group": "I-4", "property": "magnetic ground state among collinear orders", "method": {"name": "r²SCAN", "program": "dft", "known_error": "On compounds whose moments are Eu's in our tests, it told rightly whether a magnet has a net moment or is an antiferromagnet in 40 of 65, gave a net moment to 25 of the 51 antiferromagnets, and gave moments to all 6 that have no magnetic order. Its competing phases and elements may have used any of our builds. Put on one zero, their energies agreed within 0.13 meV per atom in nine of ten, but about one magnetic run in fifty ended in another state."}, "notes": ["The moments are spins alone, and a site's is that within a sphere whose radius is about 0.4 of its atom's shortest bond.", "r²SCAN puts Eu's filled 4f levels too high, which narrows the gap of a compound of divalent Eu or closes it, and its volume can be 5% too small. It also binds trivalent Eu too weakly, by about 0.6 eV for each Eu atom beyond its usual error, in our test against measurement.", "Beside the open 4f shell of trivalent Ce, Eu or Yb, the gap in r²SCAN usually opens at the 4f levels, and was 4 to 8 times too narrow in our tests on five oxides."], "caution": "Some of these results are doubtful; see the notes after them.", "structure": {"cell": {"a": 5.1, "c": 10.532}, "sites": [["Li", "2a", 0, 0, 0], ["Li", "2c", 0, 0.5, 0.25], ["Eu", "2b", 0, 0, 0.5], ["Sc", "2d", 0, 0.5, 0.75], ["F", "8g", 0.1536, 0.2832, 0.9129], ["F", "8g", 0.1844, 0.7825, 0.3245]], "relaxed_in": "r²SCAN", "starting_structure": "a calculated one from the Alexandria database"}, "values": {"magnetic_order": "ferromagnetic", "kind_of_order_is_decided_in_this_method": false, "net_moment_μB_per_formula_unit": 6.0, "magnetisation_T": 0.51, "site_moments_μB": {"Eu": 5.89}, "list_of_orders": [{"order": "parallel spins", "energy_meV_per_magnetic_atom": 0}, {"order": "spins opposed in half of the Eu–Eu pairs at 5.10 Å and half at 6.38 Å", "energy_meV_per_magnetic_atom": 0.0}, {"order": "spins opposed in all of the Eu–Eu pairs at 5.10 Å and half at 6.38 Å", "energy_meV_per_magnetic_atom": 0.1}, {"order": "spins opposed in none of the Eu–Eu pairs at 5.10 Å and all at 6.38 Å", "energy_meV_per_magnetic_atom": 0.1}]}, "ground_state": {"method": "r²SCAN", "program": "dft", "energy_above_hull_meV_per_atom": 7}, "notes_on_the_results": {"notes": ["By their coarse meshes of k-points, the list's energies can be several meV off.", "The lowest orders that were compared lie within 1 meV per magnetic atom of each other, so in this method the crystal would order only below about 10 K, if at all, unless other pairs of spins couple more strongly.", "Its Eu has a moment of about 6 μB, which marks it as trivalent, or nearly so. The real trivalent ion has no moment in its ground state, since its orbital moment, which is left out here, cancels its spin. r²SCAN also puts its one empty majority-spin 4f level at or just above the Fermi level, which closes any real gap or makes it far too narrow.", "The magnetic order is undecided, since the lowest states are too close to rank with confidence. One of them has opposed spins and no net moment, and the values are for another.", "This is the lowest state found from four collinear starts. The list's distances and energies, per Eu, are from rougher runs with fewer k-points, on the structure relaxed from parallel spins. With the full k-points, and relaxed only where that promised a gain, the best other state lies within 0.1 meV per Eu of it."]}}